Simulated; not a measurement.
{"formula": "PbSnTe2", "space_group": "P4/mmm", "property": "dielectric response", "method": {"name": "r²SCAN perturbation theory for the field, and r²SCAN+rVV10 finite displacements for the vibrations, at 0 K", "program": "dft", "known_error": "In our tests against measurements, in r²SCAN, electronic permittivities were typically 5% off (81 crystals)."}, "notes": ["The remaining notes are on the crystal's structure and ground state.", "Without spin–orbit coupling, the gap in r²SCAN+rVV10 of a compound of Pb, Bi or Po can be far wider than the real one, as it is in PbTe and Bi₂Te₃.", "With spin–orbit coupling a gap in r²SCAN+rVV10 is usually too narrow, so it needn't be nearer the real one than the gap without."], "caution": "Some of these results are doubtful; see the notes after them.", "values": {"static_permittivity": null, "electronic_permittivity": null, "ionic_permittivity": null, "refractive_index": null, "principal_refractive_indices": null, "birefringence": null, "reflectance_below_the_gap": null, "electronic_polarisability_Å3_per_formula_unit": null, "static_permittivity_tensor": null, "electronic_permittivity_tensor": null, "born_charges_e": null, "infrared_active_frequencies_cm-1": null, "permittivity_that_each_adds": null, "other_optical_frequencies_cm-1": null, "highest_polar_longitudinal_frequency_cm-1": null}, "structure": {"cell": {"a": 4.537, "c": 6.414}, "sites": [["Pb", "1a", 0, 0, 0], ["Sn", "1d", 0.5, 0.5, 0.5], ["Te", "1b", 0, 0, 0.5], ["Te", "1c", 0.5, 0.5, 0]], "relaxed_in": "r²SCAN+rVV10", "starting_structure": "an ordered model of a disordered alloy, made by putting other elements into a structure from the Materials Project or the Crystallography Open Database and relaxing it with the learned potential PET-OMat"}, "ground_state": {"method": "r²SCAN+rVV10", "program": "dft", "energy_above_hull_meV_per_atom": 8, "magnetic_order": "none"}, "notes_on_the_results": {"notes": ["The numbers that follow are only as calculated, and are too unsure to count as results. In r²SCAN+rVV10 the least direct gap is only 0.13 eV, which is too small for us to rely on the response to a field.", "Electronic permittivity ε∞, with the ions held: 35.83 in the plane of a and b and 35.36 along c, with a mean of 35.67. Well below the gap and above the vibrations, the mean gives a refractive index of 5.973, and the birefringence is 0.039, with the lower index for a field along c. The least direct gap is only 0.13 eV in r²SCAN, whose gaps are usually too narrow, and spin–orbit coupling is left out, so the electronic permittivity and the figures that follow from it may be far off.", "Born charges in e, as means over directions: Pb +5.99, Sn +7.33, Te1 −6.89 (principal values −7.30, −7.30 and −6.06), Te2 −6.43 (principal values −7.26, −6.02 and −6.02).", "The static permittivity is too unsure to count as a result. A vibration at Γ is imaginary, at 50i cm⁻¹, so in r²SCAN+rVV10 the crystal would distort, unless zero-point motion or heat holds it. The ions' response holds only at a minimum. Moving the atoms along the vibration at 50i cm⁻¹ would lower the space group to Amm2 or Pmm2, or further, depending on how its components are combined. From the electrons and the real vibrations alone, the static permittivity would be 63.5 in the plane of a and b and 48.2 along c, with a mean of 58.4.", "Optical vibrations at Γ, without the longitudinal shift, in cm⁻¹: 50i* (×2), 46i*, 29* (×2), 39*, 71* (×2), 74*. Those marked * are infrared-active. The lowest optical vibration's kinetic energy is 55% Sn and 44% Te, and the highest one's 86% Te and 14% Pb. With the field that a long polar wave brings, the highest frequency in any direction is 115 cm⁻¹, and that vibration's kinetic energy is 56% Te, 24% Sn and 20% Pb.", "By site, the lowest vibration's kinetic energy is 55% Sn and 38% Te1.", "Spin–orbit coupling closes the gap in r²SCAN+rVV10, so these values, which leave it out, may be far off."]}, "run_times": {"this_property": ["r²SCAN+rVV10 finite-difference Γ-point phonons with their ground state (4 atoms, 256 k-points): 15 s on 16 vCPUs (AMD EPYC).", "r²SCAN DFPT permittivity and Born charges with their ground state (4 atoms, 256 k-points, 1,372-point k-mesh for the density and further k-points of its own for the field's response): 3.1 min on 4 vCPUs (AMD EPYC).", "Together these used 17 vCPU-minutes."]}}